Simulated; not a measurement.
{"formula": "TaCoP", "space_group": "P2_1/m", "property": "orbital make-up of the electronic states", "method": {"name": "r²SCAN, with Löwdin's projections of the states", "program": "our DFT code", "known_error": "In our tests on 61 crystals, our DFT code and VASP agreed within 0.05 eV on a centre and 1 point on a share nine times in ten, but another choice of orbitals often changes a share by 10 to 60% of itself, and typically moves a centre by 0.1 eV, or by 0.3 for an early metal's d and 0.7 for a metal's p."}, "notes": ["Our DFT code projects the states on free atoms' orbitals, made orthogonal by Löwdin's method, and our own script averages over energy, so counts and shares are approximate.", "A shell's centre is the mean energy of the middle 80% of its filled states, over all its element's atoms, and its marks are the means around their 10% and 90% points. Its count includes its share of the bonds, so a formally empty shell has one too.", "Energies are from the Fermi level, and states are counted down to −12 eV, or −17 for Ta 5d and P 3p. A shell may have gaps between its marks, so its centre is a mean and needn't be a level. Weight in a distant band can pull a mark far out, and the centre too.", "Densities of states are of both spins, and are converged to about 5%, except beside narrow peaks and in dips. Those at the Fermi level are averaged over about 0.1 eV, so beside a steep edge they take in its tail.", "The rest of the states lies in shells that aren't named, such as most elements' outer s, or in no orbital, as between the atoms. Most metals' empty p shells aren't projected on, so their neighbours' counts and shares take in part of that weight.", "These states are calculated without spin–orbit coupling, which would split Ta 5d.", "The remaining notes are on the crystal's structure and ground state.", "r²SCAN puts the magnetic metals Cr, Fe and Co too low in energy beside many of their compounds, so one that has been made can seem unstable, most of all where that element is among its competing phases."], "caution": "The crystal's structure or ground state is in some doubt; see the notes after the results.", "values": {"filled_shells": {"Ta 5d": {"electrons_per_atom": 4.3, "centre_eV": -3.78, "lower_mark_eV": -8.8, "upper_mark_eV": -0.8}, "Co 3d": {"electrons_per_atom": 8.0, "centre_eV": -2.44, "lower_mark_eV": -4.9, "upper_mark_eV": -0.9}, "P 3p": {"electrons_per_atom": 3.6, "centre_eV": -6.14, "lower_mark_eV": -8.2, "upper_mark_eV": -3.5}}, "states_at_the_fermi_level_per_eV_per_atom": 0.61, "mean_states_per_eV_per_atom_in_ranges_from_the_fermi_level": {"−1.5 to 0 eV": 0.63, "−0.3 to 0 eV": 0.55, "0 to 0.3 eV": 0.64, "0 to 1.5 eV": 0.64}, "shares_at_the_fermi_level_percent": {"Co 3d": 49, "Ta 5d": 41, "P 3p": 5, "the rest": 5}, "states_at_the_fermi_level_per_eV_per_atom_of_its_element": {"Ta 5d": 0.74, "Co 3d": 0.89, "P 3p": 0.097}}, "structure": {"cell": {"a": 6.041, "b": 3.59, "c": 10.394, "beta": 90.39}, "sites": [["Ta", "2e", 0.026, 0.25, 0.1155], ["Ta", "2e", 0.1482, 0.25, 0.4225], ["Ta", "2e", 0.5274, 0.25, 0.2116], ["Co", "2e", 0.1339, 0.25, 0.704], ["Co", "2e", 0.5126, 0.25, 0.5872], ["Co", "2e", 0.6461, 0.25, 0.9562], ["P", "2e", 0.275, 0.25, 0.9183], ["P", "2e", 0.7264, 0.25, 0.4129], ["P", "2e", 0.7717, 0.25, 0.7484]], "relaxed_in": "r²SCAN", "starting_structure": "a calculated one from the Alexandria database"}, "ground_state": {"method": "r²SCAN", "program": "our DFT code", "energy_above_hull_meV_per_atom": 40, "magnetic_order": "ferromagnetic", "kind_of_order_is_decided_in_this_method": false}, "notes_on_the_results": {"notes": ["Within 1.5 eV of the Fermi level the density of states, per eV and atom and averaged over about 0.1 eV, is highest (1.14) at the lower end of that range. Within 1.5 eV of the Fermi level it is lowest (0.42) at −0.55 eV.", "The remaining notes are on the crystal's structure and ground state.", "The crystal lies 40 meV per atom above another structure of this formula, one from the Materials Project in space group Pnma.", "The magnetic order is undecided, since the lowest states are too close to rank with confidence. DFT often gives a metal weak moments that the real one lacks, so this one's may not be real."]}, "run_times": {"this_property": ["Our DFT code, r²SCAN single point with density of states (18 atoms, 240 k-points, 1,386-point k-mesh for the density of states, spin-polarised): 5.3 min on 16 vCPUs (Intel Xeon)."]}}